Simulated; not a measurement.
{"formula": "C15H7F3N2OS", "space_group": "P-1", "property": "band gap", "method": {"name": "HSE06, without phonons or spin–orbit coupling, but for the values that name the coupling", "program": "dft", "known_error": ""}, "notes": ["HSE06's band edges were sought on its k-mesh, at points where the ground state's bands lie at or near their edges, and where its own levels pointed to a narrower gap. So a place that symmetry doesn't fix is usually taken from those bands, and is only rough.", "Coordinates of k are in the reciprocal axes of the conventional cell."], "structure": {"cell": {"a": 7.831, "b": 7.989, "c": 11.18, "alpha": 101.94, "beta": 102.31, "gamma": 95.99}, "sites": [["C", "2i", 0.0167, 0.2655, 0.4644], ["C", "2i", 0.0388, 0.8998, 0.7508], ["C", "2i", 0.0811, 0.8698, 0.6339], ["C", "2i", 0.0982, 0.2072, 0.2294], ["C", "2i", 0.1139, 0.699, 0.1], ["C", "2i", 0.1351, 0.5941, 0.185], ["C", "2i", 0.1542, 0.3736, 0.4454], ["C", "2i", 0.1913, 0.3437, 0.3279], ["C", "2i", 0.2542, 0.7583, 0.0539], ["C", "2i", 0.2998, 0.546, 0.2257], ["C", "2i", 0.3917, 0.4534, 0.7841], ["C", "2i", 0.4373, 0.9035, 0.6445], ["C", "2i", 0.4186, 0.71, 0.0938], ["C", "2i", 0.437, 0.2339, 0.9537], ["C", "2i", 0.4434, 0.6025, 0.1799], ["H", "2i", -0.0134, 0.2866, 0.5561], ["H", "2i", -0.0155, 0.734, 0.0688], ["H", "2i", 0.0236, 0.5483, 0.2191], ["H", "2i", 0.1135, 1.0073, 0.8257], ["H", "2i", 0.136, 0.1848, 0.1404], ["H", "2i", 0.2318, 0.4789, 0.5208], ["H", "2i", 0.2383, 0.8401, -0.0124], ["O", "2i", 0.3331, 0.449, 0.3112], ["N", "2i", 0.2572, 0.5011, 0.7578], ["N", "2i", 0.3191, 0.1904, 0.9932], ["S", "2i", 0.2501, 0.0149, 0.6086], ["F", "2i", 0.4249, 0.753, 0.5605], ["F", "2i", 0.4181, 0.9927, 0.3584], ["F", "2i", 0.4637, 0.868, 0.7585]], "relaxed_in": "r²SCAN+rVV10", "starting_structure": "a measured one from the Crystallography Open Database"}, "values": {"band_gap_eV": 3.7, "gap_type": "indirect, but nearly direct", "valence_top_at": "zone-boundary point k = (0, 0, 0.5)", "conduction_bottom_at": "zone-boundary point k = (0, 0.5, −0.5)", "least_direct_gap_eV": 3.72, "least_direct_gap_at": "near k = (0.01, −0.29, 0.28)", "band_gap_with_spin_orbit_eV": 3.7}, "ground_state": {"method": "r²SCAN+rVV10", "program": "dft", "energy_above_hull_meV_per_atom": 370, "band_gap_eV": 2.9, "magnetic_order": "none"}, "notes_on_the_results": {"notes": ["Spin–orbit coupling doesn't change the gap in r²SCAN on this structure, and so is taken not to change HSE06's.", "The remaining notes are on the crystal's structure and ground state.", "Its volume ends 8% smaller than in the measured structure from which it began. The calculation leaves out thermal and zero-point expansion."]}, "run_times": {"this_property": ["HSE06 single point with band energies (58 atoms, 18 k-points, bands at 8 k-points): 44 s on 32 vCPUs (Intel Xeon).", "r²SCAN single point, 2 runs (58 atoms): 11 s (18 k-points) and 28 s (72 k-points) on 16 vCPUs (Intel Xeon).", "r²SCAN single point with band energies, 3 runs (58 atoms, 18 k-points): from 17 s (bands at 15 k-points) to 32 s (bands at 54 k-points) on 16 vCPUs, summing to 71 s.", "r²SCAN+SOC single point with band energies (58 atoms, 18 k-points, with a search for the band edges over many further k-points): 19 s on 16 vCPUs (AMD EPYC).", "Together these used 58 vCPU-minutes.", "Of these, the runs added for a study of the band edges with spin–orbit coupling (methods run: r²SCAN, r²SCAN+SOC) used 34 vCPU-minutes.", "A calculation may also rest on runs that weren't added for it."]}}